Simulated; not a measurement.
{"formula": "Ba2CaRuO6", "space_group": "Fm-3m", "property": "electric field gradients and quadrupole couplings", "method": {"name": "r²SCAN", "program": "dft", "known_error": "These runs use the DFT code's usual PAW data, as the ground state did."}, "notes": ["The gradients are for atoms at rest. Vzz is the tensor's principal value of largest size. A coupling is the size of eQVzz/h, for the isotope's tabulated quadrupole moment Q (Stone, IAEA, INDC(NDS)-0833, 2021).", "The gradients are those of the magnetic state, whose order, uneven filling of the orbitals or slight distortion can give a site a gradient or an asymmetry that the structure's symmetry forbids. Where it makes a site's atoms differ, the largest is given. An NQR line leaves out the hyperfine field of that order, which would split it.", "The remaining notes are on the crystal's structure and ground state.", "Without a U, r²SCAN can turn an insulating oxide or halide with moments into a metal.", "r²SCAN can give a metal moments that are too large, or that the real one lacks, and can choose the wrong order."], "caution": "The crystal's structure or ground state is in some doubt; see the notes after the results.", "values": {"sites": {"Ba": {"Vzz_1e21_V_per_m2": 0.0}, "Ca": {"Vzz_1e21_V_per_m2": 0.0}, "Ru": {"Vzz_1e21_V_per_m2": 0.0}, "O": {"Vzz_1e21_V_per_m2": 3.6, "asymmetry": 0.0, "Vzz_axis": "along ⟨100⟩ (towards a neighbouring Ru)", "isotope": "17O", "quadrupole_coupling_size_MHz": 2.23, "highest_NQR_line_MHz": 0.669}}}, "structure": {"cell": {"a": 8.343}, "sites": [["Ba", "8c", 0.25, 0.25, 0.25], ["Ca", "4a", 0, 0, 0], ["Ru", "4b", 0.5, 0.5, 0.5], ["O", "24e", 0.2707, 0, 0]], "relaxed_in": "r²SCAN", "starting_structure": "a calculated one from the Open Quantum Materials Database"}, "ground_state": {"method": "r²SCAN", "program": "dft", "energy_above_hull_meV_per_atom": 0, "magnetic_order": "ferromagnetic"}, "notes_on_the_results": {"notes": ["Among the atoms of O, Vzz lies along 3 different directions.", "By Löwdin's projections in the DFT code, O's p orbital along the axis of Vzz holds 1.57 electrons, and the two across it 1.66 each on average. These counts move charge from anions to cations, so they compare only between sites with like neighbours, and to about 0.03 electron. In our tests an imbalance of under 0.2 electron followed the gradient poorly.", "The remaining notes are on the crystal's structure and ground state.", "The crystal's relaxation began in space group I4/m with 10 atoms in the primitive cell, and ended within 0.03 Å of the higher symmetry of space group Fm-3m.", "The Ru ions lie on a symmetry axis and, by a rough count from the net moment, may have their d level partly filled. Uniform strains that split it led to no clearly lower state, but no run started from a Jahn–Teller distortion that alternates from ion to ion. So r²SCAN could have missed a gap that needs such a distortion, or an order of the orbitals or charges.", "The ground state leaves out spin–orbit coupling, which is strong on Ru, and can change or remove the moments, and with them the order and any gap."]}, "run_times": {"this_property": ["r²SCAN single point with electric field gradients (10 atoms, 14×14×14 k-mesh, spin-polarised): 42 s on 16 vCPUs (Intel Xeon).", "r²SCAN single point with electric field gradients on a coarser k-mesh as a check (10 atoms, 11×11×11 k-mesh, spin-polarised): 70 s on 4 vCPUs (Intel Xeon).", "r²SCAN single point (10 atoms, 576 k-points, spin-polarised): 22 s on 16 vCPUs (AMD EPYC).", "Together these used 22 vCPU-minutes."]}}